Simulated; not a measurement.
{"formula": "Gd5Si3", "space_group": "P6_3/mcm", "property": "relaxed structure and ground state", "method": {"name": "PBEsol", "program": "VASP 6.6.1", "in_general": "The crystal is relaxed with density functional theory in VASP, a plane-wave PAW code, using PBEsol, a GGA functional, with spin. DFT starts from a learned potential's guess (PET-MAD or PET-OMat) where that lies near the starting structure, and from the starting structure too where the guess goes far. A few collinear magnetic orders are tried wherever a moment survives, and the relaxation keeps the starting symmetry unless such an order lowers it. All this is at 0 K, for perfectly ordered crystals, without zero-point energy, spin–orbit coupling, a Hubbard U or long-range dispersion forces. VASP gives the energies, forces and stresses, and our own optimiser moves the atoms and the cell, with the stress corrected for the finite cutoff."}, "values": {"volume_Å3_per_atom": 24.48, "density_g_per_cm3": 7.38, "formation_energy_eV_per_atom": -0.7, "band_gap_eV": 0.0, "magnetic_order": "ferromagnetic", "net_spin_moment_μB_per_formula_unit": 37.26, "largest_atomic_spin_moment_μB": 7.12}, "structure": {"cell": {"a": 8.486, "c": 6.28}, "sites": [["Gd", "4d", "1/3", "2/3", 0], ["Gd", "6g", 0.2547, 0, 0.25], ["Si", "6g", 0.6106, 0, 0.25]], "relaxed_in": "PBEsol", "starting_structure": "a measured one from the Crystallography Open Database", "before_relaxation": {"space_group": "P6_3/mcm", "cell": {"a": 8.513, "c": 6.421}, "sites": [["Gd", "4d", "1/3", "2/3", 0], ["Gd", "6g", 0.2424, 0, 0.25], ["Si", "6g", 0.6044, 0, 0.25]]}}, "measured": ["Measured at an unlisted temperature: a = 8.513 Å and c = 6.421 Å (Journal of Solid State Chemistry 177, 415, 2004; COD 1533596). The relaxed volume is 2.8% smaller. In the measured cell, the relaxed fractional coordinates put every atom within 0.11 Å of its measured place."], "notes_on_the_results": {"notes": ["Relaxed Gd₅Si₃: space group P6_3/mcm, 16 atoms in the primitive cell, 24.48 Å³ per atom, 7.38 g/cm³", "Neighbours: Gd1 has 6 Si at 3.06 Å and 8 Gd (2 at 3.14 and 6 at 3.58 Å). Gd2 has 5 Si (2 at 2.91, 1 at 3.02 and 2 at 3.34 Å) and 10 Gd (4 at 3.58, 2 at 3.74 and 4 at 3.81 Å). Si has 9 Gd at 2.91 to 3.34 Å. The shortest Si–Si distance is 3.66 Å.", "Formation energy: −0.700 eV per atom, from hcp Gd (space group P6_3/mmc, antiferromagnetic in PBEsol, unlike the real metal) and Si (space group Fd-3m).", "Magnetism: ferromagnetic, with a net moment of 37.26 μB per formula unit (μ₀M = 2.217 T). The moments within atomic spheres, whose radii are about 0.4 of each atom's shortest bond and so grow with it, are Gd1 7.12, Gd2 7.10, Si −0.06 μB.", "This is the lowest state found from 11 collinear starts. On the structure relaxed from parallel spins, rougher runs with fewer k-points give the states these energies in meV per Gd, by the share of pairs that are opposed: parallel, 0; half of Gd1–Gd1 at 3.14 Å, 1/4 of Gd1–Gd2 at 3.58 Å and 2/3 of Gd2–Gd2 at 3.74 Å, +29; all of Gd1–Gd1 at 3.14 Å, half of Gd1–Gd2 at 3.58 Å and none of Gd2–Gd2 at 3.74 Å, +30. With the full k-points, the best other state lies 29 meV per Gd higher. The list leaves out further states, from +32 up.", "Band gap (PBEsol): none, so it is a metal. The density of states at the Fermi level, averaged over about 0.1 eV, is 0.69 per eV per atom. Its spin polarisation is 16%, in favour of the majority spin."]}, "run_times": {"this_calculation": ["VASP, PBEsol single point, 17 runs (spin-polarised): from 2.0 min (16 atoms, 80 k-points, light settings) to 3.8 h (32 atoms, 144 k-points) on 32 vCPUs, summing to 7.7 h.", "The learned potential PET-OMat, finite-difference Hessian to precondition DFT's relaxation, 3 runs: from 9 s (16 atoms) to 17 s (32 atoms) on 4 vCPUs (AMD EPYC), summing to 38 s.", "VASP, PBEsol relaxation, 2 runs (16 atoms, 80 k-points, spin-polarised): 17 min (3 steps) and 86 min (6 steps) on 32 vCPUs (AMD EPYC).", "VASP, PBEsol relaxation, unfinished (32 atoms, 24 k-points, spin-polarised): 10 h on 32 vCPUs (AMD EPYC).", "VASP, PBEsol single point with band energies (16 atoms, 288 k-points, bands at 64 k-points, spin-polarised): 17 min on 32 vCPUs (AMD EPYC).", "Together these used 630 vCPU-hours."]}}